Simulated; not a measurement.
{"formula": "Cs4(HSeO4)(HSO4)3", "space_group": "P1", "property": "band gap", "method": {"name": "HSE06, without phonons or spin–orbit coupling, but for the values that name the coupling", "program": "dft"}, "structure": {"cell": {"a": 7.76, "b": 7.838, "c": 8.261, "alpha": 89.86, "beta": 89.66, "gamma": 69.37}, "sites": [["Cs", "1a", 0, 0, 0], ["Cs", "1a", 0.0777, 0.4301, 0.4891], ["Cs", "1a", 0.4916, 1.0038, 0.7525], ["Cs", "1a", 0.5804, 0.4259, 0.2508], ["H", "1a", 0.2397, 0.8458, 0.3363], ["H", "1a", 0.3235, 0.5958, 0.931], ["H", "1a", 0.7386, 0.8449, 0.4204], ["H", "1a", 0.8412, 0.5948, 0.8315], ["Se", "1a", 0.5641, 0.4662, 0.756], ["S", "1a", 0.0051, 0.9697, 0.4954], ["S", "1a", 0.0669, 0.4643, 0.9951], ["S", "1a", 0.5092, 0.9636, 0.2577], ["O", "1a", 0.0956, 0.0252, 0.6279], ["O", "1a", 0.1479, 0.3252, 0.8731], ["O", "1a", 0.1543, 0.8042, 0.4047], ["O", "1a", 0.1978, 0.5441, 0.0606], ["O", "1a", 0.3779, 0.8788, 0.2033], ["O", "1a", 0.4012, 0.6452, 0.8595], ["O", "1a", 0.4304, 0.1094, 0.3746], ["O", "1a", 0.4641, 0.4079, 0.6057], ["O", "1a", 0.6029, 0.0144, 0.1237], ["O", "1a", 0.6561, 0.8005, 0.3525], ["O", "1a", 0.6496, 0.3038, 0.8864], ["O", "1a", 0.7089, 0.5638, 0.6965], ["O", "1a", 0.8731, 0.8861, 0.5521], ["O", "1a", 0.9239, 0.6335, 0.9051], ["O", "1a", 0.9287, 0.1121, 0.3752], ["O", "1a", 0.9698, 0.4067, 0.1224]], "relaxed_in": "r²SCAN", "starting_structure": "a calculated one from the Materials Project"}, "values": {"band_gap_eV": 6.31, "gap_type": "direct", "valence_top_at": "Γ", "conduction_bottom_at": "Γ", "least_direct_gap_eV": 6.31, "band_gap_with_spin_orbit_eV": 6.31}, "ground_state": {"method": "r²SCAN", "program": "dft", "energy_above_hull_meV_per_atom": 1, "band_gap_eV": 5.01, "magnetic_order": "none"}, "notes_on_the_results": {"notes": ["Spin–orbit coupling doesn't change the gap in r²SCAN on this structure, and so is taken not to change HSE06's."], "on_the_method": {"known_error": "In our tests on 19 crystals other than halides to which it gave over 6 eV, HSE06 missed the measured gap, mostly an edge of absorption, by 0.65 eV on average, and was usually too narrow."}}, "run_times": {"this_property": ["HSE06 single point with band energies (28 atoms, 18 k-points, bands at 6 k-points): 23 s on 16 vCPUs (AMD EPYC).", "r²SCAN+SOC single point with band energies (28 atoms, 3×3×3 k-mesh, with a search for the band edges over many further k-points): 91 s on 16 vCPUs (AMD EPYC).", "Together these used 30 vCPU-minutes.", "Of these, the runs added for a study of the band edges with spin–orbit coupling (methods run: r²SCAN+SOC) used 24 vCPU-minutes.", "A calculation may also rest on runs that weren't added for it."]}}